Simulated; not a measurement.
{"formula": "Li4NiSbO6", "space_group": "C2", "property": "a calculation that gave no result", "of": {"calculation": "magnetocrystalline anisotropy", "settings": {"functional": "r2SCAN", "self-consistent": false}}, "method": {"name": "magnetocrystalline anisotropy, for the crystal as relaxed in r²SCAN+U (U = 2.4 eV on Ni)", "program": "dft"}, "notes": ["The remaining notes are on the crystal's structure and ground state.", "In our tests on oxides, the gap in r²SCAN with a U missed measured ones by 0.5 eV on average, and was about as often too wide as too narrow.", "r²SCAN+U can choose the wrong magnetic order, or give one to a crystal that really has none."], "caution": "The crystal's structure or ground state is in some doubt; see the notes after the results.", "structure": {"cell": {"a": 5.033, "b": 8.891, "c": 5.063, "beta": 108.26}, "sites": [["Li", "2a", 0, 0, 0], ["Li", "2a", 0, 0.3152, 0], ["Li", "2a", 0, 0.6748, 0], ["Li", "2b", 0, 0.1618, 0.5], ["Ni", "2b", 0, 0.8306, 0.5], ["Sb", "2b", 0, 0.4989, 0.5], ["O", "4c", 0.2287, 0.6592, 0.7359], ["O", "4c", 0.2399, 0.8379, 0.2799], ["O", "4c", 0.2429, 0.4843, 0.2634]], "relaxed_in": "r²SCAN+U (U = 2.4 eV on Ni)", "starting_structure": "a calculated one from the Open Quantum Materials Database"}, "ground_state": {"method": "r²SCAN+U", "program": "dft", "energy_above_hull_meV_per_atom": 2, "magnetic_order": "antiferromagnetic", "kind_of_order_is_decided_in_this_method": false}, "notes_on_the_results": {"notes": ["The anisotropy is not settled, since second variation couldn't be solved, and self-consistent runs alone aren't made for an order of so low a symmetry. The finest k-mesh has 84 points, with a smearing of 0.05 eV.", "The remaining notes are on the crystal's structure and ground state.", "The magnetic order is undecided, since the lowest states are too close to rank with confidence.", "The gap depends on the order: in r²SCAN+U and on the same k-points, another state, with a net moment of 1.0 μB per formula unit, has a gap that is 0.27 eV narrower."]}, "run_times": {"this_calculation": ["r²SCAN single point with force-theorem magnetic anisotropy, stopped by an error (24 atoms, 84 k-points, spin-polarised): 91 s on 16 vCPUs (AMD EPYC).", "r²SCAN single point (24 atoms, 84 k-points, spin-polarised): 49 s on 16 vCPUs (Intel Xeon).", "pymatgen, Ewald sums of magnetic dipoles: 1 s on 4 vCPUs (AMD EPYC).", "Together these used 37 vCPU-minutes."]}}